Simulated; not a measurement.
{"formula": "Nb2CoIr9", "space_group": "P4/mmm", "property": "magnetic ground state among collinear orders", "method": {"name": "r²SCAN", "program": "dft", "known_error": "On metals of V to Ni other than oxides and halides in our tests, it told rightly whether a magnet has a net moment or is an antiferromagnet in 82 of 96, made strong magnets' net moments 14% too large on average, and gave moments to 13 of 22 that have no magnetic order. Its competing phases and elements may have used any of our builds. Put on one zero, their energies agreed within 0.13 meV per atom in nine of ten, but about one magnetic run in fifty ended in another state."}, "notes": ["The moments are spins alone, and a site's is that within a sphere whose radius is about 0.4 of its atom's shortest bond.", "A label such as Ir1 counts that element's sites, in the structure's order.", "The values with spin–orbit coupling rest on a further run, with no atom moved and the spins started along c. All the others leave it out.", "r²SCAN puts the magnetic metals Cr, Fe and Co too low in energy beside many of their compounds, so one that has been made can seem unstable, most of all where that element is among its competing phases.", "Plain r²SCAN's moments in the antiferromagnetic metals that we tested were about right where the measured ones are large, but 1 to 2 μB too high where those are about 2 μB or less. Plain r²SCAN also gives moments, small or large, to many metals that have no magnetic order."], "caution": "Some of these results are doubtful; see the notes after them.", "structure": {"cell": {"a": 3.871, "c": 11.571}, "sites": [["Nb", "2g", 0, 0, 0.3283], ["Co", "1a", 0, 0, 0], ["Ir", "1c", 0.5, 0.5, 0], ["Ir", "2e", 0, 0.5, 0.5], ["Ir", "2h", 0.5, 0.5, 0.3319], ["Ir", "4i", 0, 0.5, 0.1629]], "relaxed_in": "r²SCAN", "starting_structure": "a calculated one from the Alexandria database"}, "values": {"magnetic_order": "antiferromagnetic", "kind_of_order_is_decided_in_this_method": true, "net_moment_μB_per_formula_unit": 0.0, "site_moments_μB": {"Co": [2.24, -2.24], "Ir1": [0.36, -0.36], "Ir3": [0.04, -0.04], "Ir4": [0.18, -0.18]}, "with_spin_orbit": {"sizes_of_spin_moments_μB": {"Co": 2.19, "Ir": {"from": 0.0, "to": 0.31}}}, "without_it_on_the_same_k_points": {"sizes_of_spin_moments_μB": {"Co": 2.21, "Ir": {"from": 0.0, "to": 0.32}}}, "list_of_orders": [{"order": "the ground state's order (spins opposed in none of the Co–Co pairs at 3.87 Å and all at 11.57 Å)", "energy_meV_per_magnetic_atom": -5.4}, {"order": "parallel spins", "energy_meV_per_magnetic_atom": 0}, {"order": "spins opposed in all of the Co–Co pairs at 3.87 Å and all at 11.57 Å", "energy_meV_per_magnetic_atom": 2.1}, {"order": "spins opposed in all of the Co–Co pairs at 3.87 Å and none at 11.57 Å", "energy_meV_per_magnetic_atom": 10.2}]}, "ground_state": {"method": "r²SCAN", "program": "dft", "energy_above_hull_meV_per_atom": 35}, "notes_on_the_results": {"notes": ["By their coarse meshes of k-points, the list's energies can be several meV off.", "Spins are parallel out to 10.95 Å, and opposed in all of the Co–Co pairs at 11.57 Å and in none at 11.61 Å. The spins form alternating (001) layers, 11.6 Å apart.", "This is the lowest state found from nine collinear starts. The list's distances and energies, per Co, are from rougher runs with fewer k-points, on the structure relaxed from parallel spins. With the full k-points, and relaxed only where that promised a gain, this state lies 10.5 meV per Co below parallel spins. Relaxing this order promised next to no gain, so its structure is the one to which the parallel start relaxed. The list leaves out further states, from +14.3 up."]}}